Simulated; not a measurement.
{"formula": "Fe4Pd4Pt", "space_group": "I4/mmm", "property": "plasma frequency and Fermi velocity", "method": {"name": "r²SCAN", "program": "The DFT code and BoltzTraP2 26.3.1", "known_error": "In our tests on 28 metals, its plasma frequencies missed the measured ones by 13% in the median and were mostly too high, most of all in the magnets Fe and FeSn, at 1.7 and 2.6 times the measured."}, "notes": ["BoltzTraP2 interpolated the bands from 195 irreducible k-points. The sums over the Fermi surface are at 300 K, without spin–orbit coupling. The plasma frequency is Drude's, unscreened. All electrons are taken to have one mean free path λ, which isn't calculated. Correlations that make electrons heavier are left out.", "These are the figures of the magnetic order that is given, and can change much with that order.", "The remaining notes are on the crystal's structure and ground state.", "r²SCAN puts the magnetic metals Cr, Fe and Co too low in energy beside many of their compounds, so one that has been made can seem unstable, most of all where that element is among its competing phases.", "r²SCAN can give a metal moments that are too large, or that the real one lacks, and can choose the wrong order."], "structure": {"cell": {"a": 7.912, "c": 4.01}, "sites": [["Fe", "8i", 0.3375, 0, 0], ["Pd", "8h", 0.3291, 0.3291, 0], ["Pt", "2a", 0, 0, 0]], "relaxed_in": "r²SCAN", "starting_structure": "a calculated one from the Alexandria database"}, "values": {"plasma_frequency_eV": 5.57, "rms_fermi_velocity_1e5_m_per_s": 4.7, "resistivity_times_mean_free_path_1e-16_ohm_m2": 11.3, "lowest_plasma_frequency_eV": 5.48, "highest_plasma_frequency_eV": 5.61, "resistivity_times_mean_free_path_along_best_axis_1e-16_ohm_m2": 9.47, "resistivity_times_mean_free_path_along_worst_axis_1e-16_ohm_m2": 12.4, "spin_polarisation_of_current_percent": 72}, "ground_state": {"method": "r²SCAN", "program": "dft", "energy_above_hull_meV_per_atom": 65, "magnetic_order": "ferromagnetic"}, "notes_on_the_results": {"notes": ["The plasma frequency is 5.61 eV in the ab plane and 5.48 along c, with a root mean square of 5.57.", "The resistivity times λ is 12.4 × 10⁻¹⁶ Ω m² in the ab plane and 9.47 along c, with a harmonic mean of 11.3.", "The mean plasma frequency is 5.16 eV for the majority spin and 2.09 eV for the minority spin, which add in squares. In these sums the two spins have 0.14 and 0.61 states per eV and atom, with root-mean-square velocities of 9.98 and 1.96 × 10⁵ m/s. With one relaxation time, the current's spin polarisation is 72%, in favour of the majority spin."]}, "run_times": {"this_property": ["r²SCAN single point with band energies, 3 runs (9 atoms, 768 k-points, spin-polarised): from 21 s (bands at 195 k-points) to 41 s (bands at 320 k-points) on 16 vCPUs (Intel Xeon), summing to 92 s.", "BoltzTraP2, band interpolation and Boltzmann transport, 2 runs (9 atoms, 13 bands): 25 s (195 irreducible k-points) and 28 s (78 irreducible k-points) on 4 vCPUs (AMD EPYC).", "Together these used 28 vCPU-minutes."]}}